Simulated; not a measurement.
{"formula": "TaNb2Ir", "space_group": "P4_2/mmc", "property": "orbital make-up of the electronic states", "method": {"name": "r²SCAN, with Löwdin's projections of the states", "program": "our DFT code", "known_error": "In our tests on 61 crystals, our DFT code and VASP agreed within 0.05 eV on a centre and 1 point on a share nine times in ten, but another choice of orbitals often changes a share by 10 to 60% of itself, and typically moves a centre by 0.1 eV, or by 0.3 for an early metal's d and 0.7 for a metal's p."}, "notes": ["Our DFT code projects the states on free atoms' orbitals, made orthogonal by Löwdin's method, and our own script averages over energy, so counts and shares are approximate.", "A shell's centre is the mean energy of the middle 80% of its filled states, over all its element's atoms, and its marks are the means around their 10% and 90% points. Its count includes its share of the bonds, so a formally empty shell has one too.", "Energies are from the Fermi level, and states are counted down to −12 eV, or −17 for Ta 5d and Nb 4d. A shell may have gaps between its marks, so its centre is a mean and needn't be a level. Weight in a distant band can pull a mark far out, and the centre too.", "Densities of states are of both spins, and are converged to about 5%, except beside narrow peaks and in dips. Those at the Fermi level are averaged over about 0.1 eV, so beside a steep edge they take in its tail.", "The rest of the states lies in shells that aren't named, such as most elements' outer s, or in no orbital, as between the atoms. Most metals' empty p shells aren't projected on, so their neighbours' counts and shares take in part of that weight.", "These states are calculated without spin–orbit coupling, which would split Ir 5d and Ta 5d."], "values": {"filled_shells": {"Ta 5d": {"electrons_per_atom": 3.9, "centre_eV": -2.53, "lower_mark_eV": -4.9, "upper_mark_eV": -0.8}, "Nb 4d": {"electrons_per_atom": 4.2, "centre_eV": -2.52, "lower_mark_eV": -5.0, "upper_mark_eV": -0.8}, "Ir 5d": {"electrons_per_atom": 7.8, "centre_eV": -3.65, "lower_mark_eV": -4.9, "upper_mark_eV": -1.7}}, "states_at_the_fermi_level_per_eV_per_atom": 0.46, "mean_states_per_eV_per_atom_in_ranges_from_the_fermi_level": {"−1.5 to 0 eV": 0.8, "−0.3 to 0 eV": 0.41, "0 to 0.3 eV": 0.66, "0 to 1.5 eV": 0.91}, "shares_at_the_fermi_level_percent": {"Nb 4d": 54, "Ta 5d": 20, "Ir 5d": 15, "the rest": 10}, "states_at_the_fermi_level_per_eV_per_atom_of_its_element": {"Ta 5d": 0.37, "Nb 4d": 0.5, "Ir 5d": 0.28}}, "structure": {"cell": {"a": 5.13, "c": 5.181}, "sites": [["Ta", "2e", 0, 0, 0.25], ["Nb", "4k", 0.2492, 0.5, 0.5], ["Ir", "2c", 0, 0.5, 0]], "relaxed_in": "r²SCAN", "starting_structure": "a calculated one from the Open Quantum Materials Database"}, "ground_state": {"method": "r²SCAN", "program": "our DFT code", "energy_above_hull_meV_per_atom": 0, "magnetic_order": "none"}, "notes_on_the_results": {"notes": ["Within 1.5 eV of the Fermi level the density of states, per eV and atom and averaged over about 0.1 eV, is highest (1.24) at +0.45 eV. It stays above half of that from +0.12 to +1.43 eV. Within 1.5 eV of the Fermi level it is lowest (0.39) at −0.15 eV."]}, "run_times": {"this_property": ["Our DFT code, r²SCAN single point with density of states (8 atoms, 7×7×7 k-mesh, 13×13×13 k-mesh for the density of states): 12 s on 16 vCPUs (AMD EPYC)."]}}